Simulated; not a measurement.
{"fragment": "IrCl3", "formula": "IrCl3", "covered_by": "Cl*, 8 in the cell, or 7.8 a nm²", "face": "Ir(111)", "about": "Part of a network of reactions for the thermal atomic layer deposition of Ir on itself. The slab was cut from the crystal at rev-vdW-DF2's lattice (a = 3.859 Å), and is 11.1 Å thick, with its lowest 67% of atoms held. In rev-vdW-DF2's tests of this slab with Cl, CO and an adatom, a finer k-mesh than the energies' moved an energy of adsorption by up to 0.02 eV (1.0%), a wider cell (where the site was the same) by 0.05 eV (2.3%), and more held layers by 0.06 eV (2.9%), where the percentages are of those energies' mean size.", "method": "Plane-wave PAW DFT in our DFT code. rev-vdW-DF2 made the structures and vibrations, from starts that learned potentials proposed, and r²SCAN+rVV10, optB88-vdW and RPBE are single points on those structures. optB88-vdW is close kin to rev-vdW-DF2, so their agreement shows little. RPBE has no dispersion, so it binds large fragments too weakly, to the slab and to each other. A star marks what is adsorbed. Energies are electronic, with no zero-point energy unless they say so. PET-MAD ran with D3 dispersion. The slab is Ir96, with its lowest 64 atoms held, in a cell of 1.03 nm² by 30 Å, with a dipole correction. Its k-mesh is 2×2 shifted for structures and 3×3 shifted for energies, which are extrapolated from a Gaussian smearing of 0.2 eV. Each energy had a search for lower electronic states. rev-vdW-DF2's also tested for a magnet, and the other methods have spin only where it found one. In a bond or a structure the slab's atoms are marked (s) and the layer's (l), and z is from the slab's highest atom under the layer alone. Atoms count as bonded within 1.22 times the sum of their covalent radii plus 0.1 Å, and hollows of different stacking aren't told apart. Wavenumbers are with the slab held still, so by the reduced mass the stretch of a bond to one of its atoms is too low, by up to about half where that atom is much the lighter. The layer is held still too, so the stretch of a heavy atom's bond to one of its light atoms can be several times too low. The layer's copies are spectators, and whatever the equation names is added to them. Every structure has that same count, which stay whole on the slab but are arranged anew, and its energy is taken against the layer alone, as its own search arranged it, which needn't be the lowest way. What is added can squeeze the spectators into the rest of a small cell, which can cost more than on a wide face at this coverage. Only a metal atom that is added, bare or in a complex, may bond to spectators, and not if one of its ligands is their like. Any other bond to one counts as another species, and so as another step. Whether such a layer would form, or last at a process's temperature, isn't tested here.", "the_layer_alone_in_rev-vdW-DF2": {"copies_by_their_bonds": {"Cl to 1 Ir": 4, "Cl to 3 Ir": 4}}, "known_errors": ["Against 9 binding energies of H, O and small molecules on Ru, Rh and Ir, derived from measurements, the mean absolute error was 0.33 eV (29% of the mean size) in rev-vdW-DF2, 0.49 (43%) in r²SCAN+rVV10, 0.33 (29%) in optB88-vdW and 0.29 (25%) in RPBE. In rev-vdW-DF2, all of them were too strong. RPBE's error is mostly that of NH₃ and two alkanes, which it binds too weakly or not at all. In rev-vdW-DF2, 7 differences between them of over 0.2 eV (0.61 on average) were 25% off, and 100% had the right sign. So rev-vdW-DF2 missed our pass mark (0.2 eV and 25%, with differences under 50% off and 85% right in sign). Trends between faces are barely tested. No measured case had a halogen, a precursor or a large ligand, or was on Mo or a compound.", "In all 26 whole reactions that were checked against tabulated enthalpies (of metal halides, carbonyls and RuO₄), all four methods put the way from the gaseous precursor to the film too far uphill, by a mean 1.6 to 1.9 eV a molecule (47% to 57% of the mean size). Their spread doesn't show this error, and how it's shared among the steps is unknown.", "That check is of clean faces. Among spectators only two values were checked, water's binding among O on Ru and CO's barrier to burning among O on Rh (with 0.44 of a layer, against the measured 0.5), and the mean absolute error was 0.18 eV (20% of the mean size) in rev-vdW-DF2, 0.33 (37%) in r²SCAN+rVV10, 0.18 (21%) in optB88-vdW and 0.27 (30%) in RPBE. These are too few for a pass.", "A lower arrangement may exist. A fragment that is no step's reactant has seldom had such a start.", "Of 161 random states and tops on covered faces, a search twice as long from another seed found one lower by over 0.1 eV for 29 (18%), by 1.12 eV at most, and only a higher one for 25. It found one for 1 of the 2 that had none.", "In 14 random cases with no spin in the narrower cells, VASP's r²SCAN+rVV10 gave the saddles' heights over their two ends within 0.008 eV of this program's on average (1.0% of their mean size), and 0.04 eV at worst."], "search": "The learned potential PET-MAD relaxed 56 starts, and then 32 changes to the lowest. The starts brought the free molecule down onto the layer or into a hole in it, or took its poses from the clean face, so a lower form may lie behind a barrier. Some were set aside, as it bonded to a spectator (29 starts). Another learned potential relaxed the lowest again. DFT relaxed 5 of the proposed structures.", "reaction": "IrCl3(g) → IrCl3*", "its_energy_eV": {"covered": {"rev-vdW-DF2": -2.41, "r²SCAN+rVV10": -2.32, "optB88-vdW": -2.32, "RPBE": 0.07, "range": "2.48 eV, 139% of their mean size (0.09 eV without RPBE)", "signs": "differ, but only by RPBE's"}, "clean": {"rev-vdW-DF2": -4.65, "r²SCAN+rVV10": -4.99, "optB88-vdW": -4.57, "RPBE": -3.06}}, "rise_from_the_clean_face_eV": {"rev-vdW-DF2": 2.25, "r²SCAN+rVV10": 2.67, "optB88-vdW": 2.25, "RPBE": 3.12, "range": "0.87 eV, 34% of their mean size (0.42 eV without RPBE)", "signs": "agree"}, "in_rev-vdW-DF2": {"bonded": "Ir to 3 Ir; Cl to 1 Ir (×2)", "bonded_on_the_clean_face": "Ir to 2 Ir; Cl to 1 Ir (×2)", "bonds_to_the_slab_Å": {"Ir1–Ir(s)": [2.57, 2.58, 2.83], "Cl2–Ir(s)": [2.37], "Cl3–Ir(s)": [2.41]}, "own_bonds_Å": {"Ir1–Cl2": 2.33, "Ir1–Cl3": 2.32, "Ir1–Cl4": 2.28}, "bader_charge_e": -0.3, "bader_charges_e": {"Ir1": 0.57, "Cl2": -0.25, "Cl3": -0.27, "Cl4": -0.35}, "work_function_eV": {"the_layer_alone": 6.01, "with_it": 6.2}, "wavenumbers_cm-1": "47 63 97 122 129 131 149 212 274 297 304 347", "to_the_nearest_spectators_Å": ["Cl3–Cl(l) 3.04", "Ir1–Cl(l) 3.08", "Cl2–Cl(l) 3.19"], "structure_Å": "Ir1 0.00 0.00 2.08; Cl2 -1.85 1.42 2.26; Cl3 1.47 -1.78 2.31; Cl4 -0.12 0.04 4.35; Ir(s) -1.04 -0.99 -0.06; Ir(s) 1.66 -1.03 0.03; Ir(s) 0.32 1.38 -0.07; Ir(s) -2.39 1.38 -0.04; Cl(l) 4.46 -1.21 2.29; Cl(l) 2.78 1.29 2.31; Cl(l) -3.70 4.02 2.30"}, "doubts": ["Some of these results are doubtful; see the notes after them."], "notes_on_the_results": {"doubts": ["In rev-vdW-DF2 3 of 5 starts of IrCl3* didn't stay as they were. The lowest of those bonded to a spectator, or changed or pushed off one, 0.42 eV above the given state.", "On PET-MAD 82 of 112 starts of IrCl3* on the clean face broke up, so it may split as it lands. Its state is only the lowest that stayed whole."]}, "run_times": ["a search for a fragment's layers with the learned potential PET-MAD (112 atoms): 2,053 s on 16 vCPUs (AMD EPYC).", "anneals by molecular dynamics, and relaxations with a learned potential, and not DFT (104 atoms): 101 s on one shared H100.", "relaxations with a learned potential, and not DFT, 2 runs (104 to 108 atoms): 1 to 2 s each on one shared H100.", "rev-vdW-DF2 relaxation of a slab in our DFT code, 10 runs (104 to 108 atoms): 65 to 560 s each on 16 vCPUs (AMD EPYC, Intel Xeon).", "rev-vdW-DF2 single point on a slab in our DFT code, with a search for lower electronic states, 4 runs (104 to 108 atoms): 75 to 1,471 s each on 16 vCPUs (AMD EPYC, Intel Xeon).", "a search for a fragment's poses with the learned potential PET-MAD (100 atoms): 907 s on 16 vCPUs (AMD EPYC).", "a search for a fragment's poses among spectators with the learned potential PET-MAD (108 atoms): 877 s on 16 vCPUs (Intel Xeon).", "r²SCAN+rVV10 single point on a slab in our DFT code, with a search for lower electronic states, 2 runs (104 to 108 atoms): 339 to 359 s each on 16 vCPUs (AMD EPYC).", "optB88-vdW single point on a slab in our DFT code, with a search for lower electronic states, 2 runs (104 to 108 atoms): 72 to 101 s each on 16 vCPUs (AMD EPYC).", "RPBE single point on a slab in our DFT code, with a search for lower electronic states, 2 runs (104 to 108 atoms): 64 to 65 s each on 16 vCPUs (AMD EPYC).", "rev-vdW-DF2 force constants of an adsorbate by finite differences in our DFT code (108 atoms): 493 s on 16 vCPUs (AMD EPYC)."]}